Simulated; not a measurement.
{"formula": "Al2Se3", "space_group": "Cc", "property": "large polarons", "method": {"name": "r²SCAN, by Fröhlich's model and Feynman's solution of it, from the band masses, the Born charges and the vibrations at Γ", "program": "dft", "known_error": "In our tests on six simple semiconductors and halides, the electrons' coupling lay within 20% of the value that follows from measurements in five (listed by Devreese, arXiv:cond-mat/0004497) and was half of it in CuCl (whose measured phonon we took from memory), and holes, edges of d or f bands and compounds of Pb, Bi or Po weren't tested."}, "notes": ["Spin–orbit coupling is left out. Where the edge is made of the p, d or f levels of Se, it can change a mass severalfold, and the other values change with the mass.", "Masses are in electron masses, at the polar phonons' energy from each band edge, and α is the Fröhlich coupling. The model leaves out short-range forces, which can trap a carrier whatever its α.", "Here k is in the reciprocal vectors of the cell that is given.", "The remaining notes are on the crystal's structure and ground state.", "The gap in r²SCAN is typically 20 to 30% too narrow, by our tests."], "caution": "Some of these results are doubtful; see the notes after them.", "values": {"electron_frohlich_coupling": 0.694, "electron_polaron_binding_meV": 24, "electron_polaron_mass_m_e": 0.27, "hole_frohlich_coupling": 1.66, "hole_polaron_binding_meV": 60, "hole_polaron_mass_m_e": 2.0, "mean_longitudinal_polar_phonon_meV": 34}, "structure": {"cell": {"a": 11.824, "b": 6.78, "c": 7.392, "beta": 121.09}, "sites": [["Al", "4a", 0, 0.0657, 0], ["Al", "4a", 0.1589, 0.4035, 0.4879], ["Se", "4a", 0.0292, 0.4139, 0.1035], ["Se", "4a", 0.2021, 0.0889, 0.6288], ["Se", "4a", 0.3628, 0.4112, 0.1152]], "relaxed_in": "r²SCAN", "starting_structure": "a measured one from the Crystallography Open Database"}, "ground_state": {"method": "r²SCAN", "program": "dft", "energy_above_hull_meV_per_atom": 0, "magnetic_order": "none"}, "notes_on_the_results": {"notes": ["ε∞ is 5.34 and ε₀ is 8.40, and 1/ε∞ − 1/ε₀, as a mean over directions, is 0.0670. The longitudinal polar modes that screen most lie between 8 and 54 meV. One mean stands for them only roughly.", "Electrons, at Γ: the conductivity mass is 0.24, and α uses ⟨√m⟩² = 0.24. Summed over the polar modes, α is 0.69, and with a mean phonon of 34 meV the length √(ħ/2mω) is 21.3 Å. The polaron is bound by 24.0 meV, and its mass is 0.27.", "Holes, at a point near k = (0, 0.28, 0): the conductivity mass is 1.3, and α uses ⟨√m⟩² = 1.6. Summed over the polar modes, α is 1.66, and with a mean phonon of 35 meV the length √(ħ/2mω) is 8.3 Å. The polaron is bound by 60.3 meV, and its mass is 2.0. With the band's anisotropy, the coupling is taken to add to the polaron's mass as α = 2.30 would in a round band. By direction and band, the masses run from about 0.58 to 3.3 or more, so one mass stands for them only roughly. At Γ the valence bands are within 0.03 eV of this edge, which a parabola with that conductivity mass wouldn't be, so the holes' values are rough."]}, "run_times": {"this_property": ["r²SCAN DFPT Γ-point phonons, permittivity and Born charges with their ground state (10 atoms, 60 k-points, 60-point k-mesh for the density and further k-points of its own for the field's response): 46 s on 16 vCPUs (AMD EPYC).", "r²SCAN single point with band energies, 2 runs (10 atoms, 36 k-points): 14 s (bands at 105 k-points) and 18 s (bands at 197 k-points) on 16 vCPUs (AMD EPYC).", "r²SCAN single point with band energies (10 atoms, 36 k-points, bands at 1 k-point): 10 s on 4 vCPUs (AMD EPYC).", "Together these used 21 vCPU-minutes."]}}